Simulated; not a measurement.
{"formula": "RbVOF3", "space_group": "Pbam", "property": "electric field gradients and quadrupole couplings", "method": {"name": "r²SCAN+U (U = 1 eV on V)", "program": "dft", "known_error": "In our tests on 74 crystals, none a known magnet or with a U, 83 quadrupole couplings lay typically 10% from the measured ones, but small ones can be far off, and in four salts with nearly degenerate d orbitals Fe's Mössbauer splittings were mostly 1.6 to 3 times too large."}, "notes": ["The gradients are for atoms at rest. Vzz is the tensor's principal value of largest size. A coupling is the size of eQVzz/h, for the isotope's tabulated quadrupole moment Q (Stone, IAEA, INDC(NDS)-0833, 2021). A site's number counts its element's sites in the structure's order.", "The gradients are those of the magnetic state, whose order, uneven filling of the orbitals or slight distortion can give a site a gradient or an asymmetry that the structure's symmetry forbids. Where it makes a site's atoms differ, the largest is given. An NQR line leaves out the hyperfine field of that order, which would split it.", "The remaining notes are on the crystal's structure and ground state.", "In our tests on five chlorides and bromides, the gap in r²SCAN with a U was up to 1.5 eV too narrow. We have tested no fluoride, whose gap may be several eV too narrow.", "r²SCAN+U can choose the wrong magnetic order, or give one to a crystal that really has none.", "A U can give moments to a compound with one d electron that really has none, as it does the metal SrVO₃, and VO₂, whose ions really pair."], "caution": "The crystal's structure or ground state is in some doubt; see the notes after the results.", "values": {"sites": {"Rb": {"Vzz_1e21_V_per_m2": 2.35, "asymmetry": 0.52, "isotope": "87Rb", "quadrupole_coupling_size_MHz": 7.6, "highest_NQR_line_MHz": 3.97}, "V": {"Vzz_1e21_V_per_m2": -4.07, "asymmetry": 0.26, "Vzz_axis": "at 86° to its shortest bond (to O)", "isotope": "51V", "quadrupole_coupling_size_MHz": 5.12, "highest_NQR_line_MHz": 1.09}, "O": {"Vzz_1e21_V_per_m2": -2.34, "asymmetry": 0.57, "isotope": "17O", "quadrupole_coupling_size_MHz": 1.45, "highest_NQR_line_MHz": 0.412}, "F1": {"Vzz_1e21_V_per_m2": 11.7, "asymmetry": 0.22}, "F2": {"Vzz_1e21_V_per_m2": 6.2, "asymmetry": 0.69}, "F3": {"Vzz_1e21_V_per_m2": 7.03, "asymmetry": 0.32}}}, "structure": {"cell": {"a": 8.601, "b": 11.533, "c": 3.88}, "sites": [["Rb", "4g", 0.0101, 0.2191, 0], ["V", "4h", 0.1928, 0.4827, 0.5], ["O", "4h", 0.1564, 0.0637, 0.5], ["F", "4g", 0.1656, 0.4658, 0], ["F", "4h", 0.0322, 0.6035, 0.5], ["F", "4h", 0.234, 0.8291, 0.5]], "relaxed_in": "r²SCAN+U (U = 1 eV on V)", "starting_structure": "a measured one from the Crystallography Open Database"}, "ground_state": {"method": "r²SCAN+U", "program": "dft", "energy_above_hull_meV_per_atom": 2, "magnetic_order": "antiferromagnetic"}, "notes_on_the_results": {"notes": ["By Löwdin's projections, V's d orbitals hold 3.15 electrons, and dxy + dx²−y² − (dxz + dyz)/2 − dz² is −0.16, with z along the axis of Vzz. These counts move charge from anions to cations, so they compare only between sites with like neighbours, and to about 0.03 electron. A positive imbalance makes Vzz more positive, but uneven p orbitals, which aren't counted, often outweigh it.", "The remaining notes are on the crystal's structure and ground state.", "The electrons with a U may settle in several states, and this is the lowest that a search found in this cell."]}, "run_times": {"this_property": ["r²SCAN+U single point with electric field gradients (48 atoms, 75 k-points, spin-polarised): 66 s on 16 vCPUs (AMD EPYC).", "r²SCAN+U single point (48 atoms, 75 k-points, spin-polarised): 81 s on 16 vCPUs (AMD EPYC).", "Together these used 39 vCPU-minutes."]}}